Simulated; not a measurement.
{"formula": "Pd4CuIn", "space_group": "C2/m", "property": "relaxed structure and formation energy", "method": {"name": "r²SCAN", "program": "dft", "known_error": "On alloys and other crystals with few anions or none in our tests, it missed measured formation enthalpies by 0.05 eV per atom and volumes by 1.5% on average. Its competing phases and elements may have used any of our builds. Put on one zero, their energies agreed within 0.13 meV per atom in nine of ten, but about one magnetic run in fifty ended in another state."}, "notes": ["A learned potential took the relaxation's first steps, and DFT finished it. No distortion of lower symmetry was looked for, except any that an order of spins or orbitals brings, so the crystal may be unstable against one.", "The hull is built from a list of measured and predicted phases of these elements, in the same method. Most of those were relaxed by a learned potential and then loosely by DFT, which in a few left the potential's cell as it was.", "In our tests the cohesive energies of 22 transition metals missed by 0.4 eV per atom on average, and a compound carries its elements' errors in proportion.", "The states at the Fermi level are averaged over about 0.1 eV.", "A label such as Pd1 counts that element's sites, in the structure's order.", "The formation energy is relative to fcc Pd (ferromagnetic in r²SCAN, unlike the real metal; the moments lower that metal by about 10 meV per Pd atom), fcc Cu and tetragonal In.", "Our list of phases has no other structure of this formula, so none was compared."], "values": {"formation_energy_eV_per_atom": -0.322, "energy_above_hull_meV_per_atom": 54, "cohesive_energy_eV_per_atom": 4.1, "band_gap_eV": 0.0, "states_at_fermi_level_per_eV_per_atom": 0.35, "unenhanced_sommerfeld_coefficient_mJ_per_K2_per_mol_of_atoms": 0.83, "density_g_per_cm3": 11.04, "volume_Å3_per_atom": 15.14, "magnetic_order": "none", "dimensions_of_bonding": 3, "is_polar": false, "nearest_neighbours_Å": {"Pd–Cu": 2.71, "Pd–Pd": 2.73, "Pd–In": 2.75}, "neighbours": {"Pd1": "7 Pd at 2.73 to 2.91 Å, 3 Cu (2 at 2.74 and 1 at 2.81 Å) and 2 In at 2.78 Å [cuboctahedron]", "Pd2": "2 Cu at 2.71 Å, 3 In (2 at 2.75 and 1 at 2.86 Å) and 7 Pd at 2.76 to 2.91 Å [cuboctahedron]", "Cu": "10 Pd (4 at 2.71, 4 at 2.74 and 2 at 2.81 Å) and 2 In at 2.83 Å [cuboctahedron]", "In": "10 Pd (4 at 2.75, 4 at 2.78 and 2 at 2.86 Å) and 2 Cu at 2.83 Å [cuboctahedron]"}, "shortest_distances_of_other_pairs_Å": {"Cu–Cu": 3.81, "In–In": 3.81}, "lowest_mixture_of_other_formulas": [{"formula": "Pd3In", "space_group": "I4/mmm", "share_of_atoms": 0.667, "formation_energy_eV_per_atom": -0.503, "structure_is_from": "the Materials Project"}, {"formula": "PdCu", "space_group": "Pm-3m", "share_of_atoms": 0.333, "formation_energy_eV_per_atom": -0.124, "structure_is_from": "the Materials Project"}], "energy_above_that_mixture_meV_per_atom": 54}, "structure": {"cell": {"a": 8.884, "b": 3.808, "c": 5.664, "beta": 108.48}, "sites": [["Pd", "4i", 0.3333, 0, 0.161], ["Pd", "4i", 0.3395, 0, 0.677], ["Cu", "2a", 0, 0, 0], ["In", "2c", 0, 0, 0.5]], "relaxed_in": "r²SCAN", "before_relaxation": {"source": "a calculated one from the Alexandria database", "space_group": "C2/m", "cell": {"a": 8.956, "b": 3.874, "c": 5.72, "beta": 108.4}, "sites": [["Pd", "4i", 0.3328, 0, 0.1605], ["Pd", "4i", 0.3392, 0, 0.6762], ["Cu", "2a", 0, 0, 0], ["In", "2c", 0, 0, 0.5]]}}, "notes_on_the_results": {"notes": ["No lower state came from starting with parallel spins."]}, "run_times": {"relaxation_and_ground_state": ["The learned potential PET-MAD, first guess at the structure, which DFT may not use (6 atoms): 15 s on 4 vCPUs (AMD EPYC).", "r²SCAN single point, 5 runs (6 atoms): from 11 s (392 k-points, light settings) to 25 s (972 k-points) on 4 vCPUs (AMD EPYC), summing to 82 s.", "r²SCAN relaxation, 2 runs (6 atoms): 12 s (972 k-points, 4 steps) and 26 s (450 k-points, 6 steps) on 16 vCPUs (AMD EPYC).", "r²SCAN single point with band energies (6 atoms, 480 k-points, bands at 614 k-points): 14 s on 16 vCPUs (AMD EPYC).", "Together these used 20 vCPU-minutes."]}}